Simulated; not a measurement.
{"formula": "Ti6Co5Zn", "space_group": "Immm", "property": "plasma frequency and Fermi velocity", "method": {"name": "r²SCAN", "program": "The DFT code and BoltzTraP2 26.3.1", "known_error": "In our tests on 28 metals, its plasma frequencies missed the measured ones by 13% in the median and were mostly too high, most of all in the magnets Fe and FeSn, at 1.7 and 2.6 times the measured."}, "notes": ["BoltzTraP2 interpolated the bands from 4232 irreducible k-points. The sums over the Fermi surface are at 300 K, without spin–orbit coupling. The plasma frequency is Drude's, unscreened. All electrons are taken to have one mean free path λ, which isn't calculated. Correlations that make electrons heavier are left out.", "These are the figures of the magnetic order that is given, and can change much with that order.", "The remaining notes are on the crystal's structure and ground state.", "r²SCAN puts the magnetic metals Cr, Fe and Co too low in energy beside many of their compounds, so one that has been made can seem unstable, most of all where that element is among its competing phases.", "r²SCAN can give a metal moments that are too large, or that the real one lacks, and can choose the wrong order."], "values": {"plasma_frequency_eV": 3.28, "rms_fermi_velocity_1e5_m_per_s": 3.08, "resistivity_times_mean_free_path_1e-16_ohm_m2": 15.0, "lowest_plasma_frequency_eV": 3.13, "highest_plasma_frequency_eV": 3.39, "resistivity_times_mean_free_path_along_best_axis_1e-16_ohm_m2": 14.0, "resistivity_times_mean_free_path_along_worst_axis_1e-16_ohm_m2": 16.5, "spin_polarisation_of_current_percent": 46}, "structure": {"cell": {"a": 4.258, "b": 6.04, "c": 12.772}, "sites": [["Ti", "4g", 0, 0.2426, 0], ["Ti", "8l", 0, 0.253, 0.3307], ["Co", "2b", 0, 0.5, 0.5], ["Co", "4i", 0, 0, 0.1672], ["Co", "4j", 0.5, 0, 0.3358], ["Zn", "2c", 0.5, 0.5, 0]], "relaxed_in": "r²SCAN", "starting_structure": "a calculated one from the Alexandria database"}, "ground_state": {"method": "r²SCAN", "program": "dft", "energy_above_hull_meV_per_atom": 32, "magnetic_order": "ferromagnetic"}, "notes_on_the_results": {"notes": ["The plasma frequency is 3.39 eV along b, 3.31 along a and 3.13 along c, with a root mean square of 3.28.", "The resistivity times λ is 14.0 × 10⁻¹⁶ Ω m² along b, 14.6 along a and 16.5 along c, with a harmonic mean of 15.0.", "The mean plasma frequency is 2.80 eV for the majority spin and 1.70 eV for the minority spin, which add in squares. In these sums the two spins have 0.48 and 0.11 states per eV and atom, with root-mean-square velocities of 2.93 and 3.67 × 10⁵ m/s. With one relaxation time, the current's spin polarisation is 46%, in favour of the majority spin."]}, "run_times": {"this_property": ["r²SCAN single point with band energies, 20 runs (12 atoms, 576 k-points, spin-polarised): from 17 s (bands at 93 k-points) to 93 s (bands at 320 k-points) on 16 vCPUs, summing to 17 min.", "BoltzTraP2, band interpolation and Boltzmann transport, 4 runs (12 atoms, 15 bands): from 8 s (93 irreducible k-points) to 17 s (1,455 irreducible k-points) on 4 vCPUs (AMD EPYC), summing to 42 s.", "BoltzTraP2, band interpolation and Boltzmann transport (12 atoms, 15 bands, 4,232 irreducible k-points): 61 s on 32 vCPUs (AMD EPYC).", "Together these used 5.1 vCPU-hours."]}}